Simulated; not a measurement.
{"formula": "KPu2SnBr8", "space_group": "P2/m", "property": "magnetic ground state among collinear orders", "method": {"name": "r²SCAN+rVV10", "program": "dft", "known_error": "On compounds of Ce, Yb and the actinides in our tests, it told rightly whether a magnet has a net moment or is an antiferromagnet in 29 of 41, and gave moments to 30 of 43 that have no magnetic order."}, "notes": ["The moments are spins alone, and a site's is that within a sphere whose radius is about 0.4 of its atom's shortest bond.", "The values with spin–orbit coupling rest on a further run, with no atom moved and the spins started along c. All the others leave it out. A small change in an actinide's spin doesn't show that the coupling matters little.", "The polarisation is averaged over about 0.1 eV.", "A partly filled 5f shell has several states in r²SCAN, and a calculation can end in one that is up to 0.1 eV per atom above the lowest, with another gap and another ranking of the magnetic orders. In our tests, r²SCAN's volumes for metals with moments on plutonium ran from 6% too small to 10% too large.", "The moments on plutonium are the spins alone, without the orbital moment, which opposes the spin and is usually as large or larger. The real moments on plutonium, and their order, may be quite different, and in many such metals they vanish. With five 5f electrons plutonium's real moment is about 1 μB at most, and with six it is zero, so a larger spin here doesn't mean a larger real moment.", "Without a U, r²SCAN+rVV10 can turn an insulating oxide or halide with moments into a metal.", "r²SCAN+rVV10 can give a metal moments that are too large, or that the real one lacks, and can choose the wrong order."], "caution": "Some of these results are doubtful; see the notes after them.", "values": {"magnetic_order": "ferromagnetic", "kind_of_order_is_decided_in_this_method": false, "net_moment_μB_per_formula_unit": 11.0, "magnetisation_T": 0.3, "site_moments_μB": {"Pu": 5.19}, "spin_polarisation_at_fermi_level_percent": 100, "whole_band_gap_of_the_insulating_spin_eV": 3.27, "with_spin_orbit": {"sizes_of_spin_moments_μB": {"Pu": 5.02}, "net_spin_moment_μB_per_formula_unit": 10.72}, "without_it_on_the_same_k_points": {"sizes_of_spin_moments_μB": {"Pu": 5.19}, "net_spin_moment_μB_per_formula_unit": 11.0}, "list_of_orders": [{"order": "parallel spins", "energy_meV_per_magnetic_atom": 0}, {"order": "spins opposed in none of the Pu–Pu pairs at 4.48 Å, all at 6.80 Å and all at 7.03 Å", "energy_meV_per_magnetic_atom": 0.7}, {"order": "spins opposed in none of the Pu–Pu pairs at 4.48 Å, all at 6.80 Å and none at 7.03 Å", "energy_meV_per_magnetic_atom": 1.3}, {"order": "spins opposed in none of the Pu–Pu pairs at 4.48 Å, none at 6.80 Å and all at 7.03 Å", "energy_meV_per_magnetic_atom": 1.9}, {"order": "spins opposed in all of the Pu–Pu pairs at 4.48 Å, none at 6.80 Å and all at 7.03 Å", "energy_meV_per_magnetic_atom": 7.4}]}, "structure": {"cell": {"a": 6.8, "b": 9.002, "c": 7.031, "beta": 91.14}, "sites": [["K", "1a", 0, 0, 0], ["Pu", "2l", 0.5, 0.2509, 0.5], ["Sn", "1b", 0, 0.5, 0], ["Br", "2m", 0.2598, 0, 0.6285], ["Br", "2n", 0.2514, 0.5, 0.6452], ["Br", "4o", 0.2623, 0.2667, 0.1516]], "relaxed_in": "r²SCAN+rVV10", "starting_structure": "a calculated one from the Alexandria database"}, "ground_state": {"method": "r²SCAN+rVV10", "program": "dft", "energy_above_hull_meV_per_atom": 119}, "notes_on_the_results": {"notes": ["By their coarse meshes of k-points, the list's energies can be several meV off.", "The magnetic order is undecided, since the lowest states are too close to rank with confidence. One of them has opposed spins and no net moment, and the values are for another.", "This is the lowest state found from 16 collinear starts. The list's distances and energies, per Pu, are from rougher runs with fewer k-points, on the structure relaxed from parallel spins. With the full k-points, and relaxed only where that promised a gain, the best other state lies 0.7 meV per Pu higher. The list leaves out further states, from +7.7 up.", "The ground state's Fermi level lies about 0.1 eV above a gap of about 0.4 eV, with 1 electron between them for every 12 atoms. It is a half-metal, with its gap in the minority spin. DFT can miss strong correlation in the 5f bands of plutonium, so the real states at the Fermi level may be quite different.", "Spin–orbit coupling takes the ground state's density of states at the Fermi level from 0.46 to 0.75 per eV per atom. So large a change may come from a sharp peak, and is then unreliable."]}}